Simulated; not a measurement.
{"formula": "MnHfTiO6", "space_group": "P4_2nm", "property": "piezoelectric response", "method": {"name": "r²SCAN+U (U = 1.7 eV on Mn and 1.4 eV on Ti), from the Berry phases and stresses of strained cells, the Born charges and the vibrations at Γ, at 0 K, with those charges from Berry phases, and with the electronic permittivity in HSE06, in its magnetic order and averaged over that order's domains", "program": "dft", "known_error": "In our tests of r²SCAN on three crystals like wurtzite, d₃₃ was 2 to 20% from the measured one, and a soft crystal's coefficients, or those whose electrons' and atoms' parts largely cancel, can be much further off; none of those tests was on a magnet."}, "notes": ["Perturbation theory here doesn't take r²SCAN with spin, so the electronic permittivity, on which k² and g rest in part, is HSE06's. In our tests HSE06's electronic permittivity was 5% below the measured one in MnO, and 7 to 25% below PBEsol+U's in four oxides.", "The coefficients are the independent ones of one structural domain, in Voigt's notation, with x along a and y in the plane of a and b. e is for a held strain, and d for a free crystal. Both change sign in the inverted crystal.", "The values leave out spin–orbit coupling.", "The remaining notes are on the crystal's structure and ground state.", "In our tests on oxides, the gap in r²SCAN with a U missed measured ones by 0.5 eV on average, and was about as often too wide as too narrow.", "r²SCAN+U can choose the wrong magnetic order, or give one to a crystal that really has none."], "caution": "Some of these results are doubtful; see the notes after them.", "values": {"largest_longitudinal_e_C_per_m2": 0.22, "largest_longitudinal_d_pC_per_N": 0.5, "largest_shear_d_pC_per_N": 0.8, "size_of_hydrostatic_d_pC_per_N": 0.4, "largest_longitudinal_g_mV_m_per_N": 1.4, "largest_thickness_coupling_k2_percent": 0.0, "largest_shear_thickness_coupling_k2_percent": 0.0, "largest_clamped_film_e31f_C_per_m2": 0.05, "largest_harvesting_figure_GPa": 0.01, "e_C_per_m2": {"e15": -0.1, "e31": -0.06, "e33": -0.22}, "d_pC_per_N": {"d15": -0.8, "d31": 0.0, "d33": -0.5}, "elastic_constants_GPa": {"C11": 298, "C12": 203, "C13": 155, "C33": 477, "C44": 120, "C66": 226}}, "structure": {"cell": {"a": 4.616, "c": 9.071}, "sites": [["Mn", "2a", 0, 0, 0], ["Hf", "2a", 0, 0, 0.3322], ["Ti", "2a", 0, 0, 0.666], ["O", "4c", 0.1836, 0.1836, 0.8376], ["O", "4c", 0.1976, 0.1976, 0.1558], ["O", "4c", 0.2052, 0.2052, 0.5078]], "relaxed_in": "r²SCAN+U (U = 1.7 eV on Mn and 1.4 eV on Ti)", "starting_structure": "a calculated one from the Alexandria database"}, "ground_state": {"method": "r²SCAN+U", "program": "dft", "energy_above_hull_meV_per_atom": 58, "magnetic_order": "antiferromagnetic"}, "notes_on_the_results": {"notes": ["The longitudinal e is largest in size along c, at −0.22 C/m². Of that, 0.00 comes from the electrons with the atoms held, and −0.22 from the atoms' shifts, to which the vibration at 343 cm⁻¹ (74% Ti and 17% O, by kinetic energy) gives −0.56.", "A plate's most nearly longitudinal thickness vibration has a coupling k² of under 0.1%, however the plate is cut. A shear thickness vibration's k² is under 0.1% in any cut.", "In a film that its substrate holds in the plane, the transverse coefficient e₃₁,f, which is the charge on its faces for a stretch in the plane, is up to 0.05 C/m² in size, with the film's normal along any direction 57° from c. The harvesting figure e₃₁,f²/ε is under 0.1 GPa.", "In size, the largest longitudinal d is 0.5 pC/N, along any direction 23° from c. The largest voltage coefficient g of a plate with electrodes on its faces, which is d over the free crystal's permittivity, both along its normal, is 1.4 mV m/N, along any direction 22° from c. The largest shear coefficient of any cut is 0.8 pC/N in size, with the field along any direction normal to c, and the shear in a plane that contains the field. The hydrostatic coefficient, which is the polarisation that an equal pressure on all sides gives, is 0.4 pC/N in size. For a field along the polar axis, in whichever sense gives the larger result, the least of the three principal strain coefficients is 0.0 pC/N. That is no further from zero than its error of 0.8 pC/N, so its sign isn't settled.", "For comparison, the crystal was relaxed again and calculated wholly in PBEsol, with a U of 3.9 eV on Mn. Its volume there is 0.5% smaller. Its gap on the k-mesh is then 0.89 eV. That gives a largest longitudinal e of 0.36 C/m² and d of 1.0 pC/N. That relaxation, and any run in PBEsol with phonons or Berry phases, count in this record's times, but not in its values."]}, "run_times": {"this_property": ["r²SCAN+U finite-difference Γ-point phonons with their ground state (36 atoms, 72 k-points, spin-polarised): 86 min on 16 vCPUs (Intel Xeon).", "r²SCAN+U single point with Berry-phase polarisation, 64 runs (36 atoms, spin-polarised): from 56 s (112 k-points) to 8.7 min (128 k-points) on 16 vCPUs, summing to 3.2 h.", "HSE06 single point (36 atoms, 24 k-points, spin-polarised): 1.8 min on 16 vCPUs (Intel Xeon).", "HSE06 DFPT permittivity and Born charges with their ground state (36 atoms, 24 k-points, further k-points of its own for the field's response, spin-polarised): 19 min on 32 vCPUs (Intel Xeon).", "PBEsol+U single point (36 atoms, 24 k-points, spin-polarised): 48 s on 4 vCPUs (Intel Xeon).", "PBEsol+U single point, 2 runs (36 atoms, 96 k-points, spin-polarised): 36 to 78 s each on 16 vCPUs (Intel Xeon).", "PBEsol+U relaxation (36 atoms, 60 k-points, spin-polarised, 6 steps): 68 s on 16 vCPUs (Intel Xeon).", "PBEsol+U single point with band energies, 2 runs (36 atoms, 96 k-points, spin-polarised): 34 s (bands at 5 k-points) and 3.2 min (bands at 129 k-points) on 16 vCPUs (Intel Xeon).", "PBEsol+U DFPT Γ-point phonons, permittivity and Born charges with their ground state (36 atoms, 72 k-points, further k-points of its own for the field's response, spin-polarised): 21 min on 16 vCPUs (Intel Xeon).", "PBEsol+U single point with Berry-phase polarisation, 9 runs (36 atoms, 250 k-points, spin-polarised): 71 s to 3.3 min each on 16 vCPUs (Intel Xeon), summing to 20 min.", "Together these used 98 vCPU-hours."]}}